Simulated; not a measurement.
{"formula": "SrCaSn6", "space_group": "P4/mmm", "property": "orbital make-up of the electronic states", "method": {"name": "r²SCAN, with Löwdin's projections of the states", "program": "our DFT code", "known_error": "In our tests on 61 crystals, our DFT code and VASP agreed within 0.05 eV on a centre and 1 point on a share nine times in ten, but another choice of orbitals often changes a share by 10 to 60% of itself, and typically moves a centre by 0.1 eV, or by 0.3 for an early metal's d and 0.7 for a metal's p."}, "notes": ["Our DFT code projects the states on free atoms' orbitals, made orthogonal by Löwdin's method, and our own script averages over energy, so counts and shares are approximate.", "A shell's centre is the mean energy of the middle 80% of its filled states, over all its element's atoms, and its marks are the means around their 10% and 90% points. Its count includes its share of the bonds, so a formally empty shell has one too.", "Energies are from the Fermi level, and states are counted down to −17 eV. A shell may have gaps between its marks, so its centre is a mean and needn't be a level. Weight in a distant band can pull a mark far out, and the centre too.", "Densities of states are of both spins, and are converged to about 5%, except beside narrow peaks and in dips. Those at the Fermi level are averaged over about 0.1 eV, so beside a steep edge they take in its tail.", "The rest of the states lies in shells that aren't named, such as most elements' outer s, or in no orbital, as between the atoms. Most metals' empty p shells aren't projected on, so their neighbours' counts and shares take in part of that weight.", "The empty d shells of Sr and Ca are projected on for the shares, and not for the counts.", "The d shells of Sr and Ca are wide enough to take in part of the neighbours' states, so their weight at the Fermi level can be too high.", "These states are calculated without spin–orbit coupling, which would split Sn 5p.", "The remaining notes are on the crystal's structure and ground state.", "r²SCAN puts grey tin, the reference for Sn, about 0.1 eV per atom too far below white tin, the metal (against the real difference in Mehl et al., arXiv:2010.07168). So a metal's formation energy can be about 0.1 eV too high for each Sn atom, as our fit to measured intermetallics also finds, with a wide scatter. That changes its energy above the hull only where elemental Sn is a competing phase."], "values": {"filled_shells": {"Sn 5s": {"electrons_per_atom": 1.7, "centre_eV": -6.88, "lower_mark_eV": -9.5, "upper_mark_eV": -2.4}, "Sn 5p": {"electrons_per_atom": 2.7, "centre_eV": -2.69, "lower_mark_eV": -7.3, "upper_mark_eV": -0.6}}, "states_at_the_fermi_level_per_eV_per_atom": 0.24, "mean_states_per_eV_per_atom_in_ranges_from_the_fermi_level": {"−1.5 to 0 eV": 0.48, "−0.3 to 0 eV": 0.25, "0 to 0.3 eV": 0.34, "0 to 1.5 eV": 0.49}, "shares_at_the_fermi_level_percent": {"Sn 5p": 69, "Sr 4d": 10, "Ca 3d": 9, "Sn 5s": 8, "the rest": 4}, "states_at_the_fermi_level_per_eV_per_atom_of_its_element": {"Sr 4d": 0.19, "Ca 3d": 0.17, "Sn 5s": 0.025, "Sn 5p": 0.23}}, "structure": {"cell": {"a": 4.802, "c": 9.557}, "sites": [["Sr", "1a", 0, 0, 0], ["Ca", "1b", 0, 0, 0.5], ["Sn", "1c", 0.5, 0.5, 0], ["Sn", "1d", 0.5, 0.5, 0.5], ["Sn", "4i", 0, 0.5, 0.2561]], "relaxed_in": "r²SCAN", "starting_structure": "a calculated one from the Alexandria database"}, "ground_state": {"method": "r²SCAN", "program": "our DFT code", "energy_above_hull_meV_per_atom": 69, "magnetic_order": "none"}, "notes_on_the_results": {"notes": ["Within 1.5 eV of the Fermi level the density of states, per eV and atom and averaged over about 0.1 eV, is highest (0.66) at +0.50 eV. Within 1.5 eV of the Fermi level it is lowest (0.21) at −0.05 eV."]}, "run_times": {"this_property": ["Our DFT code, r²SCAN single point with density of states, 2 runs (8 atoms, 256 k-points, 1,372-point k-mesh for the density of states): 15 to 16 s each on 16 vCPUs (AMD EPYC).", "Of these, the runs added for the analysis of the shells (methods run: r²SCAN) used 4.3 vCPU-minutes.", "Of these, the runs added for the analysis of the Fermi level (methods run: r²SCAN) used 4.0 vCPU-minutes.", "A calculation may also rest on runs that weren't added for it."]}}